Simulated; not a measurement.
{"formula": "CaY4Ag5", "space_group": "P4/mmm", "property": "plasma frequency and Fermi velocity", "method": {"name": "r²SCAN", "program": "The DFT code and BoltzTraP2 26.3.1", "known_error": "In our tests on 28 metals, its plasma frequencies missed the measured ones by 13% in the median and were mostly too high, most of all in the magnets Fe and FeSn, at 1.7 and 2.6 times the measured."}, "notes": ["BoltzTraP2 interpolated the bands from 546 irreducible k-points. The sums over the Fermi surface are at 300 K, without spin–orbit coupling. The plasma frequency is Drude's, unscreened. All electrons are taken to have one mean free path λ, which isn't calculated. Correlations that make electrons heavier are left out."], "values": {"plasma_frequency_eV": 4.41, "rms_fermi_velocity_1e5_m_per_s": 5.52, "resistivity_times_mean_free_path_1e-16_ohm_m2": 14.5, "lowest_plasma_frequency_eV": 3.79, "highest_plasma_frequency_eV": 4.69, "resistivity_times_mean_free_path_along_best_axis_1e-16_ohm_m2": 12.9, "resistivity_times_mean_free_path_along_worst_axis_1e-16_ohm_m2": 19.5}, "structure": {"cell": {"a": 3.629, "c": 18.29}, "sites": [["Ca", "1a", 0, 0, 0], ["Y", "2g", 0, 0, 0.2023], ["Y", "2g", 0, 0, 0.4012], ["Ag", "1d", 0.5, 0.5, 0.5], ["Ag", "2h", 0.5, 0.5, 0.1089], ["Ag", "2h", 0.5, 0.5, 0.3012]], "relaxed_in": "r²SCAN", "starting_structure": "a calculated one from the Open Quantum Materials Database"}, "ground_state": {"method": "r²SCAN", "program": "dft", "energy_above_hull_meV_per_atom": 6, "magnetic_order": "none"}, "notes_on_the_results": {"notes": ["The plasma frequency is 4.69 eV in the ab plane and 3.79 along c, with a root mean square of 4.41. On their own k-mesh, these sums have 0.59 states per eV and atom at the Fermi level.", "The resistivity times λ is 12.9 × 10⁻¹⁶ Ω m² in the ab plane and 19.5 along c, with a harmonic mean of 14.5."]}, "run_times": {"this_property": ["r²SCAN single point with band energies (10 atoms, 256 k-points, bands at 45 k-points): 22 s on 4 vCPUs (AMD EPYC).", "r²SCAN single point with band energies, 6 runs (10 atoms, 256 k-points): from 13 s (bands at 108 k-points) to 29 s (bands at 320 k-points) on 16 vCPUs (AMD EPYC), summing to 2.1 min.", "BoltzTraP2, band interpolation and Boltzmann transport, 4 runs (10 atoms, 9 bands): from 7 s (45 irreducible k-points) to 9 s (546 irreducible k-points) on 4 vCPUs (AMD EPYC), summing to 33 s.", "Together these used 37 vCPU-minutes."]}}